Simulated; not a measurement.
{"formula": "Ti2Ni2Pd", "space_group": "P4/mbm", "property": "electric field gradients and quadrupole couplings", "method": {"name": "r²SCAN", "program": "our DFT code", "known_error": "In our tests on 74 crystals, 83 quadrupole couplings of various elements lay typically 10% from the measured ones, and within 25% four times in five, though small ones can be far off."}, "notes": ["The gradients are for atoms at rest. Vzz is the tensor's principal value of largest size. A coupling is the size of eQVzz/h, for the isotope's tabulated quadrupole moment Q (Stone, IAEA, INDC(NDS)-0833, 2021).", "The gradient at Pd is what is left of large parts that cancel. In our repeats of gradients over 0.3 × 10²¹ V/m² that passed our other checks, our DFT code's and VASP's sizes differed by over a quarter at 3 of 36 sites of Pd and 12 of 55 of Pt.", "The gradient at Ni is less sure than the known error says. In our repeats of gradients over 0.3 × 10²¹ V/m² that passed our other checks, our DFT code's and VASP's sizes differed by over a quarter at 17 of 48 sites of Ni and 12 of 44 of Ir, against 4% of all others."], "caution": "Some of these results are doubtful; see the notes after them.", "values": {"sites": {"Ti": {"Vzz_1e21_V_per_m2": -1.91, "asymmetry": 0.39, "Vzz_axis": "at right angles to c", "isotope": "49Ti", "quadrupole_coupling_size_MHz": 11.4, "highest_NQR_line_MHz": 2.4}, "Ni": {"Vzz_1e21_V_per_m2": 7.04, "asymmetry": 0.14, "isotope": "61Ni", "quadrupole_coupling_size_MHz": 27.6, "highest_NQR_line_MHz": 13.8}, "Pd": {"Vzz_1e21_V_per_m2": 6.2, "asymmetry": 0.0, "isotope": "105Pd", "quadrupole_coupling_size_MHz": 98.9, "highest_NQR_line_MHz": 29.7}}}, "structure": {"cell": {"a": 6.811, "c": 2.911}, "sites": [["Ti", "4g", 0.1713, 0.6713, 0], ["Ni", "4h", 0.3728, 0.8728, 0.5], ["Pd", "2b", 0, 0, 0.5]], "relaxed_in": "r²SCAN", "starting_structure": "a calculated one from the Alexandria database"}, "ground_state": {"method": "r²SCAN", "program": "our DFT code", "energy_above_hull_meV_per_atom": 0, "magnetic_order": "none"}, "notes_on_the_results": {"notes": ["At Ni and Pd, a coarser mesh of k-points may change the gradient by up to a quarter, or by 0.04 × 10²¹ V/m² where it is small."]}, "run_times": {"this_property": ["Our DFT code, r²SCAN single point with electric field gradients (10 atoms, 2,916 k-points): 27 s on 16 vCPUs (AMD EPYC).", "Our DFT code, r²SCAN single point with electric field gradients (10 atoms, 1,372 k-points): 39 s on 4 vCPUs (AMD EPYC).", "Together these used 9.8 vCPU-minutes."]}}